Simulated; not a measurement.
{"material": "amorphous SiO₂/largely crystalline HfO₂ with an oxide layer of 75% V and 25% Sn", "family": "dipole layers between amorphous silica and largely crystalline hafnia", "design": {"dopant": "Sn", "codopant": "V", "share": 75}, "added_cations_1e14_per_cm2": {"Sn": 1.81, "V": 5.44}, "method": "Learned potentials made this structure. NEP89 quenched the two films, and PET-MAD relaxed them, and then, with every mass set to 25 u, melted the middle of the stack at 5000 K, held it at 3200 K for 4.5 ps, cooled it to 1400 K in 9 ps and then to 100 K, and relaxed it. r²SCAN at 500 eV (PAW, Γ point, dipole correction) then relaxed it for up to 12 steps, towards 0.12 eV/Å. Atoms tagged 0 stayed where the potentials put them, and those tagged 2 moved as one body. The undoped stacks' and crystalline oxides' values were calculated beforehand in the DFT code, with the same PAW files. A threshold shift is the vacuum step of a blank, which is the same stack with a layer of HfO₂, less this stack's.", "check_against_measurements": "This method missed its check: for six elements, differences between mean shifts were 0.32 V off, where 0.25 was allowed and predicting no change gives 0.44. That supports a large change's direction, and not its size. The other quantities are unchecked. No measured shift was compared for Sn. No measured shift was compared for V.", "limits": "There is no silicon channel, gate metal or fixed charge, and the layer was put at the interface by hand. The potentials have no explicit long-range electrostatics. PET-MAD's energies favour large dipoles more than r²SCAN's do, so it probably exaggerates differences between layers. The slab's free faces can set its gap. The melt's height is fixed by an assumed volume for each oxide, which the added thickness mostly repeats.", "note": "This is one small glass. Its step scatters from glass to glass by 0.6 to 1.2 V, depending on the layer, so only the mean of many is a prediction. A state's shares are as the DFT code divides it among the atoms, and another division would give other shares.", "zero_of_the_shifts": "The blank only adds HfO₂ to HfO₂, which should shift nothing, yet its vacuum step lies 0.26 ± 0.05 V from that of the stack with no layer, for an unknown cause. So the zero of these shifts is unsure by about that much, and those from the blank were mostly more negative than the measured ones. This layer's mean shift is negative from the blank and positive from the stack with no layer, so the calculation doesn't show which way it moves a threshold.", "threshold_shift_of_all_cells_V": {"mean": -0.144, "standard_error": 0.078, "cells": 119, "mean_from_the_stack_with_no_layer": 0.134}, "r2SCAN": {"vacuum_step_hafnia_less_silica_eV": -2.792, "slab_gap_eV": 1.609, "highest_filled_state_shares": {"O": 0.96, "Si": 0.03, "Hf": 0.0, "V": 0.0, "Sn": 0.01}, "lowest_empty_state_shares": {"O": 0.27, "Si": 0.0, "Hf": 0.01, "V": 0.69, "Sn": 0.02}, "threshold_shift_V": 1.37, "largest_force_left_eV_per_angstrom": 0.116, "dopants": {"Sn": {"effective_coordination_number": 4.83, "oxygen_bond_angstrom": 2.007, "share_of_its_oxygens_on_Si": 0.7, "share_of_its_oxygens_on_Hf": 0.1}, "V": {"effective_coordination_number": 3.87, "oxygen_bond_angstrom": 1.715, "share_of_its_oxygens_on_Si": 0.27, "share_of_its_oxygens_on_Hf": 0.5}}, "Si_O_Si_bridges": 43, "oxygens_on_one_Si": 12, "O_O_bonds": 0}, "structure_from_the_learned_potentials": {"cell_angstrom": [10.5, 10.5, 30.0], "elements": "O O Si O O O O O O Si Si O Si Si Si O O O Si O O O Si O O O Si Si O O Si O O O Si O Si O O Si O O O O O Si O Si O Si Si O O Si Si Si O O O O O Si O O O O Si Si O O O O Hf Hf O Hf O O Hf O Hf O O Hf Hf O Hf O Hf O O O O O O Hf O O O O O Hf O Hf O O Hf Hf O O Hf O O O O O O O O O Hf O O O O Hf O O Hf Hf Hf O O Hf O Hf Hf O O O O O Hf O O O O O O V O O V O O Sn O O O O V O O O Sn O O V V V O", "tags": "100001000111110101000100000111101001000111011101100111001001000100101010111212121111222121222211111122111121212122212122121122121111222222221122111111111111111111111111111", "positions_angstrom": [[5.34, 4.626, 10.213], [2.27, 1.735, 8.458], [4.449, 5.534, 6.26], [8.019, 7.15, 5.267], [8.524, 3.012, 6.492], [10.198, 5.014, 10.549], [5.318, 6.712, 5.519], [0.569, 9.319, 8.707], [6.514, 10.289, 7.758], [2.969, 0.775, 9.595], [0.845, 7.136, 12.453], [5.673, 8.505, 9.613], [0.998, 2.123, 12.232], [8.219, 8.57, 16.797], [6.81, 8.898, 8.575], [10.135, 8.631, 20.695], [5.598, 1.404, 5.894], [8.323, 9.052, 9.204], [6.651, 0.181, 6.159], [6.735, 7.722, 7.465], [9.37, 0.597, 7.911], [4.016, 0.627, 12.882], [8.494, 4.187, 7.604], [1.124, 5.967, 8.383], [9.398, 8.479, 6.958], [2.342, 7.92, 7.236], [1.857, 1.486, 6.87], [9.652, 3.506, 10.285], [4.427, 1.076, 10.236], [1.626, 5.759, 12.861], [7.188, 3.084, 12.322], [7.057, 4.287, 8.305], [4.09, 5.044, 12.449], [2.818, 5.676, 6.166], [5.484, 4.293, 8.649], [7.646, 2.558, 13.814], [4.62, 2.615, 6.392], [8.17, 0.663, 5.723], [8.886, 5.684, 7.188], [5.215, 8.46, 11.171], [1.354, 8.499, 13.095], [5.738, 6.971, 11.654], [1.88, 10.378, 6.638], [3.644, 8.607, 11.471], [0.185, 2.399, 10.831], [0.992, 5.824, 9.981], [4.791, 5.529, 7.855], [2.578, 4.722, 12.041], [5.956, 9.825, 11.743], [1.972, 9.331, 7.871], [1.638, 6.504, 6.916], [8.287, 3.206, 11.121], [1.116, 0.805, 13.15], [5.461, 5.371, 11.666], [9.27, 1.555, 6.588], [6.573, 7.714, 5.845], [0.835, 7.218, 10.821], [0.367, 1.914, 6.311], [4.869, 4.063, 5.66], [6.095, 2.002, 11.883], [4.868, 2.918, 7.994], [9.285, 6.987, 6.306], [3.149, 9.836, 8.863], [6.626, 4.598, 12.488], [9.59, 3.572, 8.632], [6.321, 9.27, 5.373], [5.114, 0.748, 11.7], [9.541, 9.507, 8.214], [1.951, 0.633, 10.836], [3.066, 2.214, 6.072], [2.335, 5.045, 10.458], [0.346, 6.641, 5.914], [3.312, 7.046, 19.311], [10.248, 2.01, 19.255], [10.21, 0.684, 21.0], [3.217, 0.861, 23.196], [6.804, 0.672, 21.016], [8.467, 9.953, 22.717], [5.114, 10.069, 20.576], [6.716, 7.548, 24.73], [6.64, 7.287, 19.238], [6.614, 5.879, 21.118], [9.759, 9.206, 16.466], [5.015, 4.645, 20.658], [10.217, 6.109, 23.207], [3.213, 4.735, 24.68], [8.47, 3.444, 24.303], [8.281, 6.035, 19.329], [4.968, 8.696, 24.301], [8.612, 3.206, 18.988], [1.468, 7.225, 22.914], [4.966, 1.98, 22.91], [4.967, 7.227, 22.912], [3.215, 9.985, 24.664], [10.07, 6.146, 17.522], [8.535, 9.857, 20.555], [3.618, 7.586, 14.653], [3.204, 3.429, 20.43], [4.142, 8.926, 16.919], [6.594, 8.033, 17.196], [10.215, 7.547, 24.73], [3.217, 6.108, 23.207], [3.287, 0.315, 21.146], [1.34, 4.553, 20.588], [1.839, 9.395, 15.836], [0.937, 3.705, 18.683], [6.716, 6.111, 23.204], [6.946, 1.912, 18.952], [10.221, 2.294, 24.723], [4.841, 1.455, 19.512], [8.467, 8.699, 24.302], [3.264, 5.837, 21.034], [8.472, 4.703, 22.724], [1.471, 1.979, 22.905], [1.462, 9.951, 22.716], [9.197, 1.98, 15.728], [6.719, 9.991, 24.673], [10.176, 5.855, 21.016], [4.972, 9.952, 22.718], [10.222, 4.737, 24.681], [1.444, 9.899, 20.604], [3.217, 2.291, 24.73], [6.92, 8.644, 20.67], [10.248, 3.326, 20.9], [4.963, 4.701, 22.724], [4.966, 3.444, 24.305], [0.382, 0.99, 17.403], [6.718, 4.738, 24.675], [1.159, 5.183, 17.222], [10.054, 7.107, 19.309], [8.421, 4.473, 20.584], [8.539, 8.41, 18.495], [8.466, 7.228, 22.912], [10.219, 0.86, 23.197], [6.717, 2.297, 24.726], [1.467, 8.695, 24.301], [6.717, 0.862, 23.198], [3.22, 7.545, 24.733], [10.216, 9.989, 24.672], [8.468, 1.979, 22.91], [0.77, 3.721, 15.822], [4.816, 8.398, 19.452], [1.47, 3.444, 24.303], [1.467, 4.7, 22.722], [6.078, 10.422, 18.317], [1.44, 6.104, 19.222], [2.741, 6.631, 17.203], [0.74, 6.534, 15.368], [2.254, 3.168, 12.318], [9.928, 3.27, 14.884], [10.413, 2.958, 13.3], [0.971, 9.031, 18.53], [2.945, 8.004, 16.01], [6.561, 3.397, 20.375], [1.743, 1.152, 19.424], [2.454, 9.978, 12.421], [9.825, 6.928, 13.144], [9.066, 4.834, 14.864], [5.437, 0.493, 15.676], [2.519, 8.312, 20.544], [9.673, 6.476, 14.81], [3.344, 2.765, 17.793], [7.499, 9.937, 16.11], [6.712, 2.421, 17.104], [7.242, 1.506, 15.464], [8.602, 0.687, 19.016], [8.442, 7.401, 15.617], [0.659, 9.893, 17.063], [3.245, 2.098, 19.233], [5.711, 9.744, 16.826], [5.045, 5.858, 19.038]]}, "structure_after_r2SCAN": {"cell_angstrom": [10.5, 10.5, 30.0], "elements": "O O Si O O O O O O Si Si O Si Si Si O O O Si O O O Si O O O Si Si O O Si O O O Si O Si O O Si O O O O O Si O Si O Si Si O O Si Si Si O O O O O Si O O O O Si Si O O O O Hf Hf O Hf O O Hf O Hf O O Hf Hf O Hf O Hf O O O O O O Hf O O O O O Hf O Hf O O Hf Hf O O Hf O O O O O O O O O Hf O O O O Hf O O Hf Hf Hf O O Hf O Hf Hf O O O O O Hf O O O O O O V O O V O O Sn O O O O V O O O Sn O O V V V O", "tags": "100001000111110101000100000111101001000111011101100111001001000100101010111212121111222121222211111122111121212122212122121122121111222222221122111111111111111111111111111", "positions_angstrom": [[5.367, 4.625, 10.22], [2.27, 1.735, 8.458], [4.449, 5.534, 6.26], [8.019, 7.15, 5.267], [8.524, 3.012, 6.492], [10.332, 5.004, 10.559], [5.318, 6.712, 5.519], [0.569, 9.319, 8.707], [6.514, 10.289, 7.758], [3.024, 0.792, 9.574], [1.032, 7.145, 12.418], [5.665, 8.512, 9.599], [1.222, 2.046, 12.058], [8.77, 8.997, 16.68], [6.81, 8.898, 8.575], [10.858, 9.233, 20.528], [5.598, 1.404, 5.894], [8.322, 9.05, 9.206], [6.651, 0.181, 6.159], [6.735, 7.722, 7.465], [9.37, 0.597, 7.911], [4.151, 0.669, 12.887], [8.494, 4.187, 7.604], [1.124, 5.967, 8.383], [9.398, 8.479, 6.958], [2.342, 7.92, 7.236], [1.857, 1.486, 6.87], [9.734, 3.524, 10.262], [4.488, 1.066, 10.22], [1.709, 5.703, 12.794], [7.283, 3.129, 12.261], [7.057, 4.287, 8.305], [4.175, 5.094, 12.459], [2.818, 5.676, 6.166], [5.484, 4.293, 8.649], [7.856, 2.621, 13.702], [4.62, 2.615, 6.392], [8.17, 0.663, 5.723], [8.886, 5.684, 7.188], [5.29, 8.485, 11.166], [1.619, 8.442, 13.146], [5.812, 6.998, 11.644], [1.88, 10.378, 6.638], [3.724, 8.66, 11.478], [0.238, 2.387, 10.797], [1.095, 5.837, 9.971], [4.791, 5.529, 7.855], [2.703, 4.705, 11.963], [6.048, 9.85, 11.706], [1.972, 9.331, 7.871], [1.638, 6.504, 6.916], [8.361, 3.262, 11.069], [1.235, 0.832, 13.149], [5.537, 5.398, 11.651], [9.27, 1.555, 6.588], [6.573, 7.714, 5.845], [0.987, 7.247, 10.796], [0.367, 1.914, 6.311], [4.869, 4.063, 5.66], [6.193, 2.034, 11.844], [4.868, 2.918, 7.994], [9.285, 6.987, 6.306], [3.149, 9.836, 8.863], [6.706, 4.63, 12.465], [9.59, 3.572, 8.632], [6.321, 9.27, 5.373], [5.219, 0.776, 11.673], [9.541, 9.507, 8.214], [2.05, 0.735, 10.892], [3.066, 2.214, 6.072], [2.47, 5.086, 10.396], [0.346, 6.641, 5.914], [4.059, 7.626, 18.92], [10.969, 2.546, 19.067], [10.946, 1.288, 20.835], [3.965, 1.463, 23.042], [7.536, 1.286, 20.87], [9.215, 10.555, 22.563], [5.852, 10.627, 20.455], [7.463, 8.15, 24.576], [7.38, 7.808, 19.258], [7.282, 6.49, 20.975], [10.245, 9.707, 16.173], [5.688, 5.24, 20.49], [10.964, 6.711, 23.053], [3.961, 5.336, 24.527], [9.218, 4.046, 24.149], [9.051, 6.614, 19.302], [5.716, 9.298, 24.147], [9.321, 3.74, 18.83], [2.216, 7.827, 22.761], [5.713, 2.581, 22.756], [5.715, 7.829, 22.758], [3.962, 10.587, 24.51], [10.716, 6.534, 17.473], [9.273, 10.439, 20.409], [4.554, 8.353, 14.607], [3.928, 3.997, 20.251], [4.598, 9.196, 17.246], [7.133, 8.472, 17.2], [10.963, 8.149, 24.576], [3.965, 6.71, 23.053], [4.01, 0.831, 21.005], [2.106, 5.142, 20.414], [2.484, 9.817, 15.587], [1.699, 4.165, 18.537], [7.464, 6.713, 23.05], [7.643, 2.467, 18.876], [10.968, 2.896, 24.57], [5.517, 2.053, 19.363], [9.215, 9.3, 24.148], [3.986, 6.459, 20.859], [9.22, 5.305, 22.57], [2.219, 2.58, 22.751], [2.21, 10.552, 22.563], [9.614, 2.267, 15.672], [7.467, 10.592, 24.519], [11.003, 6.46, 20.864], [5.72, 10.553, 22.564], [10.969, 5.339, 24.527], [2.164, 10.474, 20.465], [3.965, 2.893, 24.576], [7.695, 9.244, 20.611], [10.984, 3.913, 20.724], [5.71, 5.303, 22.57], [5.714, 4.046, 24.151], [1.029, 1.433, 17.209], [7.465, 5.339, 24.521], [1.758, 5.572, 16.988], [10.855, 7.676, 19.124], [9.18, 5.007, 20.44], [9.189, 8.9, 18.337], [9.213, 7.83, 22.759], [10.967, 1.461, 23.043], [7.465, 2.899, 24.572], [2.215, 9.296, 24.148], [7.465, 1.464, 23.044], [3.967, 8.147, 24.579], [10.964, 10.59, 24.518], [9.216, 2.58, 22.756], [1.284, 4.011, 15.722], [5.542, 8.82, 19.645], [2.217, 4.045, 24.149], [2.215, 5.301, 22.568], [6.711, 10.843, 18.364], [2.236, 6.58, 18.952], [3.318, 7.002, 16.769], [1.014, 6.683, 15.18], [2.461, 3.124, 12.129], [10.412, 3.515, 14.827], [10.747, 3.07, 13.261], [1.445, 9.446, 18.175], [3.634, 8.522, 15.876], [7.287, 4.012, 20.238], [2.478, 1.621, 19.19], [2.599, 10.006, 12.485], [9.984, 7.036, 13.058], [9.394, 4.988, 14.88], [5.821, 0.793, 15.828], [3.058, 8.859, 20.045], [9.936, 6.648, 14.738], [4.071, 3.347, 17.591], [7.922, 10.318, 16.048], [7.218, 2.846, 17.036], [7.66, 1.815, 15.45], [9.294, 1.228, 18.846], [8.9, 7.725, 15.636], [1.19, 10.346, 16.755], [3.932, 2.673, 19.02], [6.201, 10.085, 16.949], [5.755, 6.389, 18.838]]}, "run_times": ["melt and quench of 2 cells with the learned potential PET-MAD, 64 runs (171 atoms): 2,137 to 6,844 s each on 4 vCPUs (AMD EPYC, Intel Xeon).", "r²SCAN relaxation, 128 runs (171 atoms): 112 to 1,856 s each on 16 vCPUs (AMD EPYC, Intel Xeon).", "HSE06 single point, 4 runs (171 atoms): 634 to 1,281 s each on 16 vCPUs (AMD EPYC, Intel Xeon)."]}